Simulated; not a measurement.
{"material": "amorphous Si₆₅H₂₅O₁₀ at 1.950 g/cm³", "family": "covalent amorphous films", "design": {"base": "Si", "second": "O", "second_percent": 10, "third": "H", "third_percent": 25, "fourth": null, "fourth_percent": 0, "packing": 87}, "nominal_atomic_percent": {"H": 25.0, "O": 10.0, "Si": 65.0}, "method": "One cell of this glass, which learned potentials quenched from the melt and DFT then relaxed. One cell's values scatter about the glass's. Springs hindered gas molecules from forming while it was hot, and O from bonding to C or H. The density is an input. So fast a quench leaves far more dangling bonds than a real film has, and the composition may really crystallise or unmix. VASP then calculated the cells in r²SCAN+rVV10 at one k-point, without spin. A cell counts as relaxed if no force is over 0.15 eV/Å. A learned potential proposes how the ions follow a strain or a field, and directions in which it slides are pinned. That can leave one cell's modulus a fifth too high. The moduli are Voigt's averages, an upper bound. Neighbours are counted within 0.4 Å of the sum of their covalent radii but not across four-membered rings, and their means are over the atoms other than hydrogen. The mean bond length averages each kind of bond's median, and leaves out bonds to hydrogen. The formation energy is from the elements' crystals and molecules, whose runs had their own cutoff and k-meshes, with no correction. The electrons' responses are plain r²SCAN's. The spectrum is of independent electrons on a finer mesh, with the empty bands raised by HSE06's shift. The index is at 633 nm, from ε∞ in a finite field, with that spectrum's dispersion. A defect's absorption can pull a cell's index below √ε∞.", "check_against_measurements": {"summary": "Against measurements on deposited films, at their measured densities, this method's mean error, and its root-mean-square error in a change, were: Young's modulus 15% high and 31% (9 cases, and 4 with no value); index 31% high and 76% (10 cases, and 7 with no value); dielectric constant κ 4% low and 23% (13 cases, and 1 with no value). Over amorphous materials of all sorts, they were 1% high and 2% for 50 bond lengths, and 1% high and 13% for 53 coordination numbers. The index did no better than predicting no change. No formation energy or thermal conductivity was compared.", "properties": {"Young's modulus": {"bar": "missed, with an error in a change of 31%, against a bar of 22% and 143% for predicting no change", "least_change_taken_as_resolved": "37%"}, "dielectric constant κ": {"bar": "missed, with an error in a change of 23%, against a bar of 15% and 40% for predicting no change", "least_change_taken_as_resolved": "27%"}, "mean bond length": {"bar": "missed, with an error in a change of 2.7% among films, against a bar of 2% and 22% for predicting no change", "least_change_taken_as_resolved": "4%"}, "mean coordination number": {"bar": "missed, with an error in a change of 13% (15% among films), against a bar of 10% and 69% for predicting no change", "least_change_taken_as_resolved": "17%"}}, "failed": {"refractive index": "an error in a change of 76%, against a bar of 3.5% and 18% for predicting no change"}}, "caution": "Some of these results are doubtful; see the notes after them.", "atoms_in_the_cell": {"H": 30, "O": 12, "Si": 78}, "density_g_per_cm3": 1.95, "youngs_modulus_gpa": 64.8, "mean_coordination": 3.733, "mean_bond_length_angstrom": 2.244, "formation_energy_ev_per_atom": -0.217, "pressure_gpa": 0.643, "bulk_modulus_gpa": 39.695, "shear_modulus_gpa": 26.386, "failures": [], "structure_from_the_learned_potential": {"cubic_cell_side_angstrom": 12.713, "positions_angstrom": {"H": [[1.009, 2.503, 11.071], [5.97, 8.294, 9.636], [4.001, 1.037, 9.581], [8.186, 0.202, 1.173], [9.723, 2.611, 7.962], [1.607, 12.623, 5.689], [0.15, 3.269, 0.383], [10.521, 1.936, 5.987], [8.456, 8.901, 8.691], [6.01, 9.857, 8.486], [12.665, 3.128, 8.173], [10.268, 5.604, 10.775], [12.68, 8.538, 8.43], [1.691, 0.595, 10.331], [10.571, 2.918, 4.011], [12.621, 5.291, 9.459], [5.018, 2.319, 11.05], [6.484, 4.173, 10.876], [9.57, 2.236, 0.239], [3.06, 7.394, 4.114], [9.37, 10.565, 6.238], [0.668, 3.498, 2.427], [4.262, 4.112, 11.697], [11.001, 5.175, 7.113], [5.106, 2.21, 7.811], [8.662, 5.517, 9.014], [6.215, 5.739, 8.756], [4.769, 0.256, 7.359], [6.807, 11.583, 11.474], [3.809, 3.719, 9.117]], "O": [[6.384, 0.141, 9.644], [7.394, 2.397, 8.767], [7.474, 1.85, 11.323], [3.636, 7.653, 6.746], [4.279, 11.265, 9.564], [1.471, 7.267, 9.673], [3.558, 10.203, 7.168], [2.151, 4.942, 10.6], [9.093, 0.599, 9.663], [2.194, 12.124, 8.176], [4.726, 0.013, 11.756], [2.135, 9.774, 9.318]], "Si": [[7.907, 4.517, 6.317], [8.244, 7.828, 4.235], [8.911, 0.065, 4.189], [0.683, 8.627, 2.907], [4.868, 6.696, 2.035], [1.929, 0.737, 0.784], [9.837, 4.954, 2.098], [5.905, 5.223, 7.396], [10.436, 7.74, 5.05], [11.544, 10.881, 11.812], [11.062, 11.944, 4.937], [4.395, 11.917, 4.361], [4.065, 12.416, 0.523], [3.139, 6.527, 0.581], [7.37, 3.713, 4.201], [7.507, 12.27, 2.34], [11.291, 0.86, 6.676], [5.457, 2.595, 3.163], [5.107, 9.038, 2.2], [6.007, 8.378, 11.118], [0.089, 11.935, 0.952], [11.579, 9.517, 8.288], [11.603, 9.731, 5.893], [2.53, 2.97, 6.342], [6.572, 10.356, 7.222], [9.483, 9.749, 11.546], [7.095, 10.154, 1.542], [6.524, 8.662, 5.597], [7.902, 5.766, 3.089], [1.063, 0.252, 9.032], [1.321, 9.977, 1.171], [1.169, 6.591, 1.812], [4.835, 12.689, 10.137], [1.949, 8.637, 10.456], [3.772, 8.376, 11.87], [1.716, 1.18, 3.066], [3.983, 6.21, 4.172], [6.688, 5.682, 1.118], [12.708, 6.739, 12.473], [3.214, 9.069, 6.011], [11.121, 8.167, 2.796], [3.608, 10.092, 0.757], [5.338, 0.344, 2.525], [1.135, 9.59, 5.015], [9.125, 2.265, 3.485], [7.234, 10.254, 11.921], [0.591, 4.753, 3.232], [8.861, 2.982, 1.314], [4.339, 3.46, 7.759], [12.533, 12.61, 3.222], [0.562, 1.956, 7.475], [7.606, 1.206, 9.851], [0.874, 5.923, 10.376], [10.12, 12.544, 8.601], [6.477, 3.396, 1.152], [2.316, 4.666, 4.744], [9.075, 7.962, 0.271], [3.072, 10.833, 8.563], [8.64, 11.345, 7.282], [7.785, 0.547, 6.179], [8.906, 8.98, 2.338], [8.344, 2.534, 7.413], [9.683, 8.581, 9.481], [11.081, 4.532, 3.998], [3.25, 2.622, 4.105], [5.618, 12.331, 6.323], [10.792, 6.676, 0.97], [11.947, 11.517, 9.567], [4.813, 9.648, 4.369], [0.287, 9.033, 12.024], [1.966, 11.824, 4.49], [6.231, 2.915, 11.629], [5.026, 6.936, 6.127], [10.158, 5.52, 5.929], [9.126, 6.338, 10.167], [7.481, 6.727, 11.864], [1.407, 2.77, 12.476], [2.894, 4.558, 12.043]]}}, "structure_relaxed_by_dft": {"cubic_cell_side_angstrom": 12.713, "positions_angstrom": {"H": [[1.506, 2.443, 11.011], [6.024, 8.321, 9.625], [3.983, 1.025, 9.611], [8.187, 0.206, 1.159], [9.659, 2.571, 7.908], [1.592, 12.63, 5.75], [0.343, 3.37, 0.13], [10.452, 1.915, 5.952], [8.419, 8.98, 8.751], [5.984, 9.855, 8.511], [12.591, 3.09, 8.202], [10.238, 5.603, 10.743], [12.648, 8.52, 8.433], [1.618, 0.577, 10.323], [11.975, 3.049, 4.53], [12.634, 5.287, 9.502], [4.972, 2.36, 11.073], [6.555, 4.135, 10.862], [9.493, 2.141, 0.302], [3.069, 7.392, 4.039], [9.327, 10.586, 6.183], [0.464, 3.74, 2.324], [4.423, 4.352, 11.58], [10.876, 5.138, 7.197], [5.015, 2.192, 7.783], [8.613, 5.521, 8.978], [6.14, 5.742, 8.802], [4.69, 0.277, 7.335], [6.946, 11.647, 11.538], [3.754, 3.708, 9.14]], "O": [[6.361, 0.088, 9.612], [7.342, 2.382, 8.78], [7.425, 1.778, 11.315], [3.573, 7.65, 6.728], [4.237, 11.241, 9.565], [1.489, 7.274, 9.679], [3.543, 10.202, 7.148], [2.175, 4.98, 10.644], [9.058, 0.563, 9.623], [2.177, 12.128, 8.153], [4.759, 12.679, 11.764], [2.085, 9.775, 9.271]], "Si": [[7.831, 4.531, 6.317], [8.2, 7.764, 4.256], [8.877, 0.133, 4.192], [0.668, 8.666, 2.884], [4.944, 6.693, 2.037], [1.977, 0.748, 0.811], [9.925, 4.792, 2.118], [5.845, 5.225, 7.433], [10.402, 7.668, 5.043], [11.57, 10.87, 11.786], [11.014, 11.916, 4.916], [4.374, 11.922, 4.333], [4.103, 12.411, 0.542], [3.223, 6.623, 0.564], [7.29, 3.678, 4.212], [7.524, 12.289, 2.344], [11.25, 0.858, 6.645], [5.402, 2.631, 3.147], [5.12, 9.031, 2.213], [6.041, 8.447, 11.107], [0.103, 11.995, 0.9], [11.539, 9.496, 8.289], [11.541, 9.695, 5.88], [2.438, 3.08, 6.328], [6.523, 10.335, 7.227], [9.53, 9.686, 11.608], [7.113, 10.155, 1.583], [6.47, 8.628, 5.6], [7.983, 5.688, 3.099], [1.028, 0.237, 9.0], [1.321, 10.024, 1.166], [1.246, 6.679, 1.758], [4.818, 12.658, 10.138], [1.946, 8.66, 10.44], [3.804, 8.454, 11.841], [1.664, 1.204, 3.085], [3.967, 6.181, 4.134], [6.768, 5.677, 1.128], [12.708, 6.76, 12.482], [3.172, 9.075, 5.994], [11.116, 8.11, 2.807], [3.62, 10.103, 0.788], [5.361, 0.376, 2.531], [1.09, 9.587, 5.009], [9.165, 2.376, 3.621], [7.29, 10.28, 11.956], [0.413, 4.983, 3.174], [8.793, 2.893, 1.378], [4.274, 3.468, 7.768], [12.493, 12.631, 3.196], [0.515, 1.959, 7.456], [7.571, 1.165, 9.833], [0.88, 5.941, 10.415], [10.075, 12.517, 8.547], [6.457, 3.4, 1.137], [2.247, 4.632, 4.556], [9.102, 7.886, 0.317], [3.044, 10.831, 8.54], [8.584, 11.345, 7.237], [7.719, 0.556, 6.171], [8.88, 8.917, 2.363], [8.257, 2.537, 7.405], [9.652, 8.576, 9.495], [10.962, 4.094, 4.128], [3.225, 2.577, 4.146], [5.558, 12.324, 6.33], [10.815, 6.583, 1.005], [11.904, 11.517, 9.532], [4.78, 9.645, 4.368], [0.314, 9.039, 12.043], [1.931, 11.838, 4.532], [6.234, 2.896, 11.62], [4.959, 6.903, 6.125], [10.131, 5.426, 5.932], [9.084, 6.327, 10.14], [7.478, 6.752, 11.858], [1.662, 2.795, 12.447], [3.042, 4.657, 12.025]]}}, "notes_on_the_results": {"known_limit": "A later test found that the cells of amorphous Si₆₅H₂₅O₁₀ at 1.950 g/cm³ (a packing of 87) have partly unmixed. On average, Si is 90% of the atoms in a cell's richer half and 44% in the other, where a random mix would give about 72% and 58%. The means over the cells may therefore depend on their size, and needn't be a uniform film's. "}, "run_times": ["melt and quenches on learned NEPs in LAMMPS, and an anneal on PET-MAD-S 1.6, 6 runs (120 atoms): 5,298 to 7,808 s each on 4 vCPUs (AMD EPYC).", "r²SCAN+rVV10 relaxation in VASP, 6 runs (120 atoms): 608 to 2,032 s each on 16 vCPUs (AMD EPYC, Intel Xeon).", "r²SCAN response to a field in VASP, 4 runs (120 atoms): 1,730 to 2,915 s each on 16 vCPUs (AMD EPYC, Intel Xeon).", "r²SCAN+rVV10 force constants in VASP, 4 runs (120 atoms): 1,271 to 1,677 s each on 16 vCPUs (AMD EPYC).", "r²SCAN+rVV10 elastic constants in VASP, 6 runs (120 atoms): 1,620 to 2,264 s each on 16 vCPUs (AMD EPYC).", "HSE06 levels in VASP, 4 runs (120 atoms): 158 to 233 s each on 16 vCPUs (AMD EPYC).", "r²SCAN optical spectrum in VASP, 4 runs (120 atoms): 758 to 1,766 s each on 16 vCPUs (AMD EPYC).", "r²SCAN response to a field in VASP (again, by damped steps, as the Born charges had missed their sum rule), 2 runs (120 atoms): 3,604 to 7,161 s each on 16 vCPUs (AMD EPYC)."]}